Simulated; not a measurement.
{"formula": "CaFe4Sb12", "space_group": "Im-3", "property": "sound speeds, the Debye temperature, and rough estimates of the thermal conductivity", "method": {"name": "Christoffel's equation for sound, starting from the crystal as relaxed in vdW-DF2", "program": "VASP 6.6.1", "run_in": "vdW-DF2", "by_quantity": ["Debye temperature, longitudinal speed of sound, transverse speed of sound: vdW-DF2, from the elastic constants"], "in_general": "The elastic constants, from strained cells in the ground state's own method, give the speeds and the Debye temperature. Cahill's model gives the conductivity of a glass, and Slack's formula a rough one for the crystal, with no scattering calculated and the anharmonicity guessed from Poisson's ratio. In our test on 51 measured crystals, with r²SCAN's elastic constants, Slack's was typically off by a factor of 2.6, either way. The ground state's own program gives the stresses. Our own scripts fit the elastic constants to them, and apply the published formulas."}, "values": {"longitudinal_sound_speed_of_a_polycrystal_in_km/s": 3.91, "shear_sound_speed_of_a_polycrystal_in_km/s": 2.36, "Debye_mean_of_the_sound_speeds_in_km/s": 2.59, "highest_sound_speed_in_any_direction_in_km/s": 4.25, "lowest_sound_speed_in_any_direction_in_km/s": 2.13, "acoustic_impedance_of_a_polycrystal_in_MRayl": 25.5, "Debye_temperature_from_the_elastic_constants_in_K": 261, "least_lattice_thermal_conductivity_at_300_K_by_Cahill's_model_in_W/(m_K)": 0.53, "lattice_thermal_conductivity_at_300_K_by_Slack's_formula_in_W/(m_K)": null}, "structure": {"cell": {"a": 9.579}, "sites": [["Ca", "2a", 0, 0, 0], ["Fe", "8c", 0.25, 0.25, 0.25], ["Sb", "24g", 0, 0.1589, 0.3326]], "relaxed_in": "vdW-DF2", "starting_structure": "a calculated one from the Materials Project"}, "notes_on_the_results": {"notes": ["Sound, from the elastic constants by VASP's vdW-DF2: in a polycrystal 3.91 km/s lengthwise and 2.36 in shear, from a bulk modulus of 51.3 GPa, a shear modulus of 36.4 GPa and a density of 6.52 g/cm³. Its acoustic impedance is 25.5 MRayl.", "The three waves' speeds in km/s are 4.25, 2.13 and 2.13 along a. Over all directions they range from 2.13 to 4.25.", "Debye temperature: 261 K, from a mean speed of 2.59 km/s, which is over the single crystal's directions and weights the slowest waves most.", "Cahill's model gives 0.53 W/(m K) at 300 K for the conductivity that its lattice would have as a glass, which is roughly the least that it could have.", "In vdW-DF2 it is a metal, whose electrons carry and scatter heat, so Slack's estimate is left out."]}, "run_times": {"this_calculation": ["The learned potential PET-OMat, finite-difference Hessian to precondition DFT's relaxation, 7 runs (34 atoms): 9 to 13 s each on 4 vCPUs (Intel Xeon), summing to 87 s.", "VASP, vdW-DF2 relaxation in a fixed cell for the elastic constants, 7 runs (34 atoms, 5×5×5 k-mesh, spin-polarised): from 3.1 h (3 steps) to 7.8 h (4 steps) on 32 vCPUs, summing to 44 h.", "Together these used 1424 vCPU-hours."]}}